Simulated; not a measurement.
{"film": "amorphous InGaZnO₄ of low density (4.75 g/cm³)", "defect": "an oxygen vacancy", "method": "Plane-wave PAW DFT in VASP 6.6.1, with the potentials In_d, Ga_d_GW, Zn, O and H, at 450 eV, in a periodic amorphous cell of about 72 metal atoms, made self-consistent at the one k-point (¼, ¼, ¼). Each run begins with a rough one in PBEsol, which in a charged cell gives a BRMIX warning, as it starts from neutral atoms. Every run is a single point at a structure that r²SCAN relaxed in our DFT code, in a cell that a learned potential had quenched. A defect's structure is a minimum from a search about one site. It needn't be the lowest there, nor its charge the stable one. The cell has one defect for about 100 O, and a uniform background cancels any charge. Its O are matched to the perfect film's by the least movement, which also names any vacant site, and a distance from the defect is from the nearest of that site and its H. r²SCAN and LAK are meta-GGAs, and HSE06 is a screened hybrid. A hyperfine coupling, as ESR or ENDOR sees it, is between the cell's one unpaired electron and a nucleus, with the atoms at rest, scalar relativity and no spin–orbit coupling. It has an isotropic (Fermi contact) part and a dipolar one, and its principal values include both. The core's polarisation is included for O, and left out for the metals. The nuclear g-factors are 5.586 for ¹H, −0.758 for ¹⁷O, 1.231 for ¹¹⁵In, 1.344 for ⁶⁹Ga and 0.350 for ⁶⁷Zn, from PySCF's table. An atom's spin is that within its own sphere, so the atoms' spins add up to less than one, and H's small sphere holds only about 37% of a neutral H atom's. The spread is the share of the atoms over which the spin lies, by the participation ratio of their spins' sizes. The pattern's standard deviation is that in field of all the ESR lines together, resolved splittings included, from the couplings of all the cell's In, Ga and H, taken as those isotopes, over all directions, at a g of 2 and in a much greater field. It isn't one line's width, and where one nucleus gives most of it, ESR may see separate lines. In, Ga and Zn count as bonded to O within 2.65, 2.35 and 2.5 Å, and to H within 2.45, 2.2 and 2.25, and H to O within 1.3.", "film's_making": "The film is modelled by 8 cubic, periodic and stoichiometric cells of 168 atoms, with no surface and no hydrogen of their own. A learned potential cooled each from a melt, at 10 K/ps from 1,900 to 700 K, in a swollen box that it then released, which left it less dense, with wider voids. r²SCAN relaxed the cells to zero pressure, though a cube keeps a shear stress of about 1 GPa, and aged them: it put a vacancy (neutral, and +2) or a proton at each O, or a hydride beside each metal atom, relaxed, undid that and relaxed again, and kept any form that was over 0.04 eV lower with no O–O or metal–metal bond. A wider search can still find lower ones. A sputtered or ALD film isn't made so, and its structure may differ.", "known_errors": "Such a form is almost never the stable one, and many sites have none. Of about 2,100, 99% lay over the mean of the two neighbouring charges in HSE06, and a neutral H atom by 1.7 to 3.2 eV. In eight small radicals in r²SCAN, each element's largest principal values were on average within 3% of those of PySCF with all electrons. In another, whose spin lies in a p orbital of O, r²SCAN's isotropic part there was 50% too large, and HSE06's 4%. At a Zn with spin in its d shell, the core's term that is left out can exceed the isotropic coupling. In six defects' cells in r²SCAN, four k-points moved the largest isotropic coupling by at most 3%, though in three the gap closed, so a larger cell, which wasn't tried, might not hold the electron so. LAK's and HSE06's values are at r²SCAN's structure, and would differ at their own. No second code has repeated a film.", "lab_check": "Against the largest principal values at ten nuclei, of interstitial Zn in ZnSe, H in CaF₂, muonium in MgO and the radicals ZnH, GaO and InO, HSE06's median miss was 5%, with eight within 30%, which passes our bars of 15% and three quarters. r²SCAN's was 5%, and LAK's 6%. But the only Ga and In among them, in GaO and InO, were 46 and 68% too small in HSE06, 30 and 44% in r²SCAN, and 10 and 12% in LAK. We found no measured coupling of a vacancy, or in a film.", "series": "Hyperfine couplings: oxygen vacancies in amorphous InGaZnO₄ of low density (4.75 g/cm³)", "cell": {"name": "cell 7, site 148", "atoms_with_no_defect": "In24 Ga24 Zn24 O96", "side_Å": 13.74, "film's_density_g/cm³": 4.75}, "charge": "+1", "metals_about_the_vacant_site_in_the_perfect_film": "InGaZn", "atoms_within_4_Å_of_the_defect_or_described_below,_by_their_numbers_in_this_cell,_xyz_in_Å": "the vacant site: 0.00 0.00 0.00; O 78: -0.33 -1.30 1.16; Zn 52: 1.43 -0.27 1.18; In 17: 1.30 0.51 -1.53; Ga 44: -1.89 -1.02 0.00; O 125: -2.24 -0.33 -1.69; O 164: 2.49 1.78 -0.29; Ga 24: -0.16 -3.10 0.35; O 91: 1.02 -2.88 -0.98; O 102: 1.70 1.01 2.56; O 136: 0.02 -0.73 -3.17; O 123: -3.29 -0.12 0.70; O 151: 2.98 -1.31 0.92; O 162: -1.99 -2.91 0.03; O 117: 2.78 -0.87 -2.16; Zn 48: -1.33 -1.57 3.04; O 153: 1.08 1.70 -3.19; O 86: -0.91 0.14 3.72; Ga 46: -1.83 -1.03 -3.33; In 23: 1.33 -2.32 -2.96; Ga 26: 4.35 1.78 -0.17; In 10: 2.38 3.91 -0.06", "electrons": "one more than O²⁻, OH⁻, H⁻ and H₂ need", "spin's_spread": {"r²SCAN": 0.034, "LAK": 0.033, "HSE06": 0.029}, "atom_with_the_most_spin_in_its_sphere": {"r²SCAN": "In 17", "LAK": "In 17", "HSE06": "In 17"}, "nuclei,_which_are_any_H_and_the_atoms_with_the_most_spin_or_contact_density": [{"nucleus": "¹¹⁵In of atom 17", "neighbours": "O at 2.05, 2.12, 2.13 and 2.42 Å; nearest metal Zn at 2.83 Å", "from_the_defect_Å": 2.08, "in_the_perfect_film": "O at 2.05, 2.06, 2.10, 2.11 and 2.39 Å; nearest metal Zn at 3.03 Å", "moved_from_there_Å": 0.06, "spin_in_s,_p_and_d": {"r²SCAN": "0.150 0.093 0.001", "LAK": "0.159 0.100 -0.003", "HSE06": "0.176 0.094 0.004"}, "isotropic_coupling_MHz": {"r²SCAN": 4721, "LAK": 4744, "HSE06": 4990}, "principal_values_MHz": {"r²SCAN": [4626, 4630, 4908], "LAK": [4642, 4649, 4940], "HSE06": [4888, 4892, 5191]}}, {"nucleus": "¹⁷O of atom 164", "neighbours_(and_how_many_O_each_metal_has)": "Ga at 1.87 Å (4 O), In at 2.13 Å (4 O), In at 2.15 Å (4 O)", "from_the_defect_Å": 3.08, "in_the_perfect_film": "Ga at 1.86 Å (4 O), In at 2.11 Å (5 O), In at 2.14 Å (4 O)", "moved_from_there_Å": 0.09, "spin_in_s,_p_and_d": {"r²SCAN": "0.012 0.070 0.000", "LAK": "0.012 0.071 0.000", "HSE06": "0.013 0.069 0.000"}, "isotropic_coupling_MHz": {"r²SCAN": -104, "LAK": -106, "HSE06": -109}, "principal_values_MHz": {"r²SCAN": [-90, -90, -131], "LAK": [-93, -93, -131], "HSE06": [-95, -95, -136]}}, {"nucleus": "⁶⁷Zn of atom 52", "neighbours": "O at 1.89, 1.90 and 2.04 Å; nearest metal In at 2.83 Å", "from_the_defect_Å": 1.87, "in_the_perfect_film": "O at 1.91, 1.92, 2.00 and 2.01 Å; nearest metal Ga at 2.98 Å", "moved_from_there_Å": 0.19, "spin_in_s,_p_and_d": {"r²SCAN": "0.015 0.020 0.014", "LAK": "0.014 0.021 0.013", "HSE06": "0.017 0.022 0.012"}, "isotropic_coupling_MHz": {"r²SCAN": 66.3, "LAK": 59.7, "HSE06": 70.7}, "principal_values_MHz": {"r²SCAN": [60.3, 61.4, 77.2], "LAK": [53.4, 54.2, 71.5], "HSE06": [64.8, 65.7, 81.7]}}, {"nucleus": "¹⁷O of atom 136", "neighbours_(and_how_many_O_each_metal_has)": "Ga at 1.88 Å (4 O), In at 2.07 Å (5 O), Ga at 2.14 Å (5 O), In at 2.42 Å (4 O)", "from_the_defect_Å": 3.25, "in_the_perfect_film": "Ga at 1.88 Å (4 O), In at 2.07 Å (5 O), Ga at 2.17 Å (5 O), In at 2.39 Å (5 O)", "moved_from_there_Å": 0.07, "spin_in_s,_p_and_d": {"r²SCAN": "0.005 0.038 0.000", "LAK": "0.004 0.040 0.000", "HSE06": "0.005 0.037 0.000"}, "isotropic_coupling_MHz": {"r²SCAN": -40.2, "LAK": -41.2, "HSE06": -40.3}, "principal_values_MHz": {"r²SCAN": [-32.5, -32.7, -55.5], "LAK": [-33.6, -33.8, -56.1], "HSE06": [-32.7, -32.9, -55.4]}}, {"nucleus": "⁶⁹Ga of atom 26", "neighbours": "O at 1.82, 1.86, 1.87 and 1.87 Å; nearest metal Ga at 2.85 Å", "from_the_defect_Å": 4.71, "in_the_perfect_film": "O at 1.82, 1.86, 1.86 and 1.88 Å; nearest metal Ga at 2.86 Å", "moved_from_there_Å": 0.07, "spin_in_s,_p_and_d": {"r²SCAN": "0.002 0.003 0.002", "LAK": "0.002 0.004 0.001", "HSE06": "0.002 0.003 0.001"}, "isotropic_coupling_MHz": {"r²SCAN": 46.3, "LAK": 45.2, "HSE06": 40.7}, "principal_values_MHz": {"r²SCAN": [42.9, 43.3, 52.8], "LAK": [41.5, 41.8, 52.2], "HSE06": [37.3, 37.6, 47.2]}}, {"nucleus": "¹¹⁵In of atom 10", "neighbours": "O at 1.99, 2.03, 2.07 and 2.15 Å; nearest metal Ga at 2.90 Å", "from_the_defect_Å": 4.58, "in_the_perfect_film": "O at 1.99, 2.03, 2.07 and 2.14 Å; nearest metal Ga at 2.89 Å", "moved_from_there_Å": 0.06, "spin_in_s,_p_and_d": {"r²SCAN": "0.001 0.001 0.001", "LAK": "0.001 0.001 0.001", "HSE06": "0.001 0.001 0.001"}, "isotropic_coupling_MHz": {"r²SCAN": 39.1, "LAK": 31.1, "HSE06": 32.6}, "principal_values_MHz": {"r²SCAN": [36.5, 37.7, 43.1], "LAK": [28.5, 29.8, 34.9], "HSE06": [29.7, 30.8, 37.2]}}], "ESR_pattern's_standard_deviation_mT": {"whole": {"r²SCAN": 484.7, "LAK": 487.0, "HSE06": 512.3}, "without_the_nucleus_that_adds_most": {"r²SCAN": 7.0, "LAK": 5.7, "HSE06": 5.7}}, "run_times": ["r²SCAN single point with spin, and hyperfine couplings, in VASP (167 atoms): 2,431 s on 16 vCPUs (AMD EPYC).", "LAK single point with spin, and hyperfine couplings, in VASP (167 atoms): 2,518 s on 16 vCPUs (AMD EPYC).", "HSE06 single point with spin, and hyperfine couplings, in VASP (167 atoms): 3,200 s on 32 vCPUs (AMD EPYC)."]}